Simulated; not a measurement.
{"material": "PtTe₂ on AlGaN₂(000-1)", "family": "contacts to nitride semiconductors", "design": {"semiconductor": "AlGaN2", "face": "(000-1)", "contact": "PtTe2"}, "name": "PtTe₂ on AlGaN₂(000-1)", "semiconductor": "AlGaN2", "semiconductor_face": "(000-1)", "contact": "PtTe2", "contact_structure": "relaxed from COD 1537197", "contact_space_group": "P-3m1", "spin": "none, so any magnetic order is left out", "terminating_element": null, "segregated_element": null, "method": "Periodic cells of alternating semiconductor and contact, each with two interfaces and its own orientation of the contact, which takes the strain. The learned potential PET-MAD chose each cell's endings and arrangement. Our DFT code then relaxed all but the semiconductor's middle in r²SCAN (PAW, 480 eV). A barrier joins r²SCAN's Fermi level to the bulk's HSE06 band edges through the electrostatic potential in that middle, with spin–orbit coupling in the valence edge. It is the named face's, and the interface energy is the mean of that face's and the opposite one's. The interface energy is against the bulk semiconductor and the strained contact, whose strain energy is the learned potential's, at the chemical potentials given, which are in the middle of any range that is left free, and against the pure element for any added atoms. That with no reservoir has each cell at the potentials that favour it least, of those that the two crystals allow with the difference between the two mixed elements held as given. A relaxation has settled once its forces are under 0.12 eV/Å and the next step promises under 0.03 eV, or once they are under 0.35 eV/Å and two steps have gained under 0.03 eV.", "check_against_measurements": {"summary": "This method failed its comparison with measurements on such contacts. Against published electron barriers of 13 contacts on GaN and AlN, it was 1.16 eV off (root mean square), though studies of n-type and p-type layers differ by more than that among themselves. Within one study, the difference between two contacts was 1.00 eV off, which is worse than the 0.42 eV of predicting none. AlGaN₂, BN, most compounds and interface energies are unchecked. That comparison came before the search was made to favour stoichiometric faces, and a rerun of most of its cases was still worse than predicting none. The calculated gaps of GaN and AlN are 3.15 and 5.61 eV, against a measured 3.43 (Liu et al., MRS Proceedings) and 6.02 (Physical Review B 82, 075208, 2010). So these values are this method's, and aren't known to be a real contact's.", "properties": {}}, "notes": ["across this face the ordered alloy is a stack of pure planes, and each face is tried with only three of its four endings, so which parent compound's layer the contact meets, and a surplus of up to a plane, needn't be a preference", "on this polar face the barrier is rough, as the potential's slope in the semiconductor's middle is followed in a straight line to the face", "every interface is clean and at 0 K; the search lets the outer 3 to 4 Å of each crystal mix, which for a reactive metal can take up most or all of the contact, as that may be only 11 Å thick", "the search is short and can miss the lowest arrangement, and the barriers have no image lowering or band bending", "the k-mesh is shifted to leave out the zone's centre, so states at a band's very edge aren't sampled; a negative barrier means that the Fermi level lies in the band, and its size is rough", "VASP supplied the band edges' small steps from the k-mesh to the true extrema, and the spin–orbit shift", "the two mixed elements' chemical potentials differ as the energies of formation of AlN and GaN do, or as nearly as the contact allows", "in choosing the cells, any more or less N than a stoichiometric face has was priced at whichever end of the semiconductor's range of chemical potentials favours it least", "AlGaN₂ is an ordered crystal, which stands for the alloy with equal parts", "the search could add or remove outer atoms, so the element that meets the contact needn't be the one that usually ends this face"], "electron_barrier_eV": 2.58, "hole_barrier_eV": 1.6, "hse06_band_gap_eV": 4.18, "interface_energy_J_per_m2": 1.8, "interface_energy_with_no_reservoir_J_per_m2": 2.06, "values_are": "means over the cells", "cells_without_a_result": 0, "barrier_standard_error_eV": 0.56, "barrier_standard_error_is": "from these cells' scatter", "chemical_potentials_against_the_elements_eV": {"Al": -2.6, "Ga": -0.65, "N": -0.65, "Pt": -0.64, "Te": -0.32}, "cells": [{"contact_face": "(0001)", "contact_strains_percent": [2.8, 2.8], "area_angstrom2": 60.0, "formula": "Al35Ga31N63Pt10Te24", "electron_barrier_eV": 2.03, "hole_barrier_eV": 2.16, "interface_energy_J_per_m2": 1.63, "rough_electron_barrier_at_the_opposite_face_eV": 0.69, "k_mesh": [4, 4, 1], "largest_force_eV_per_angstrom": 0.105, "relaxation_settled": true, "thickest_mixed_layer_angstrom": 0.0, "contact_atoms": 34, "contact_atoms_over_3.6_angstrom_from_the_semiconductors": 24, "structure_from_the_learned_potential": {"lattice_angstrom": [[6.291, 5.448, 0.0], [-7.864, 2.724, 0.0], [6.139, 0.948, 41.088]], "species": ["Te", "Te", "Te", "Pt", "Te", "Pt", "Al", "Al", "Al", "Al", "Al", "Al", "N", "N", "N", "N", "N", "N", "N", "Al", "Ga", "Ga", "Ga", "Ga", "Ga", "Ga", "Ga", "N", "N", "N", "N", "N", "N", "N", "Al", "Al", "Al", "Al", "Al", "Al", "Al", "N", "N", "N", "N", "N", "N", "N", "Ga", "Ga", "Ga", "Ga", "Ga", "Ga", "Ga", "N", "N", "N", "N", "N", "N", "N", "Al", "Al", "Al", "Al", "Al", "Al", "Al", "N", "N", "N", "N", "N", "N", "N", "Ga", "Ga", "Ga", "Ga", "Ga", "Ga", "Ga", "N", "N", "N", "N", "N", "N", "N", "Al", "Al", "Al", "Al", "Al", "Al", "Al", "N", "N", "N", "N", "N", "N", "N", "Ga", "Ga", "Ga", "Ga", "Ga", "Ga", "Ga", "N", "N", "N", "N", "N", "N", "N", "Al", "Al", "Al", "Al", "Al", "Al", "Al", "N", "N", "N", "N", "N", "N", "N", "Ga", "Ga", "Ga", "Te", "Te", "Te", "Te", "Te", "Te", "Te", "Te", "Pt", "Pt", "Pt", "Pt", "Te", "Te", "Te", "Te", "Te", "Te", "Te", "Te", "Pt", "Pt", "Pt", "Pt", "Te", "Te", "Te", "Te"], "cartesian_positions_angstrom": [[-5.718, 2.696, -13.09], [-2.85, 5.361, -13.111], [2.982, 5.292, -13.078], [5.705, 5.227, -12.958], [-0.42, 2.436, -13.026], [2.293, 2.668, -12.923], [6.254, 5.433, -10.546], [1.615, 2.718, -10.532], [-4.787, 2.714, -10.499], [-3.133, 5.425, -10.487], [-1.501, 2.705, -10.483], [3.147, 5.44, -10.441], [-3.143, 3.584, -10.014], [-6.336, 3.635, -9.91], [-1.584, 0.909, -9.906], [3.174, 3.624, -9.894], [-1.585, 6.355, -9.885], [1.59, 6.37, -9.884], [0.04, 3.626, -9.877], [0.007, 5.453, -9.94], [-6.301, 3.63, -7.939], [-3.144, 3.626, -7.965], [-1.57, 0.906, -7.927], [3.142, 3.622, -7.921], [-1.624, 6.391, -7.874], [0.012, 3.574, -7.866], [1.628, 6.388, -7.86], [0.002, 5.452, -7.369], [-1.59, 2.719, -7.288], [-4.715, 2.749, -7.286], [-3.155, 5.427, -7.286], [3.164, 5.435, -7.27], [-0.003, 0.018, -7.265], [1.588, 2.708, -7.263], [-4.717, 2.733, -5.37], [-3.148, 5.438, -5.37], [-1.58, 2.722, -5.37], [0.001, 5.449, -5.395], [0.002, 0.007, -5.36], [1.58, 2.719, -5.36], [3.154, 5.442, -5.362], [-6.289, 3.63, -4.813], [3.15, 3.628, -4.816], [-3.146, 3.629, -4.817], [-1.57, 6.352, -4.838], [-1.572, 0.91, -4.815], [-0.001, 3.635, -4.84], [1.57, 6.354, -4.841], [-6.291, 3.632, -2.846], [3.145, 3.632, -2.846], [-3.145, 3.632, -2.846], [-1.573, 6.356, -2.846], [-1.573, 0.908, -2.846], [0.0, 3.632, -2.846], [1.573, 6.356, -2.846], [-4.718, 2.724, -2.178], [-3.145, 5.448, -2.178], [-1.573, 2.724, -2.178], [0.0, 5.448, -2.178], [0.0, 0.0, -2.178], [1.573, 2.724, -2.178], [3.145, 5.448, -2.178], [-4.718, 2.724, -0.286], [-3.145, 5.448, -0.286], [-1.573, 2.724, -0.286], [0.0, 5.448, -0.286], [0.0, 0.0, -0.286], [1.573, 2.724, -0.286], [3.145, 5.448, -0.286], [-6.291, 3.632, 0.286], [3.145, 3.632, 0.286], [-3.145, 3.632, 0.286], [-1.573, 6.356, 0.286], [-1.573, 0.908, 0.286], [0.0, 3.632, 0.286], [1.573, 6.356, 0.286], [-6.291, 3.632, 2.252], [3.145, 3.632, 2.252], [-3.145, 3.632, 2.252], [-1.573, 6.356, 2.252], [-1.573, 0.908, 2.252], [0.0, 3.632, 2.252], [1.573, 6.356, 2.252], [-4.718, 2.724, 2.919], [-3.145, 5.448, 2.919], [-1.573, 2.724, 2.919], [0.0, 5.448, 2.919], [0.0, 0.0, 2.919], [1.573, 2.724, 2.919], [3.145, 5.448, 2.919], [-4.721, 2.726, 4.814], [-3.146, 5.449, 4.808], [-1.573, 2.718, 4.817], [0.002, 5.447, 4.81], [0.0, 0.006, 4.825], [1.577, 2.717, 4.815], [3.151, 5.451, 4.812], [-6.284, 3.631, 5.403], [3.147, 3.634, 5.386], [-3.148, 3.634, 5.382], [-1.575, 6.351, 5.376], [-1.579, 0.907, 5.402], [0.004, 3.63, 5.377], [1.575, 6.355, 5.387], [-3.143, 3.631, 7.335], [-1.582, 6.369, 7.328], [0.008, 3.625, 7.329], [3.132, 3.64, 7.343], [-1.584, 0.898, 7.389], [-6.281, 3.625, 7.391], [1.587, 6.358, 7.342], [-1.574, 8.16, 7.986], [-4.683, 2.709, 8.044], [-1.571, 2.745, 7.99], [3.117, 5.431, 8.056], [-0.004, 5.454, 7.98], [1.577, 2.739, 8.018], [-3.156, 5.449, 8.018], [-1.55, 2.641, 9.876], [-3.146, 5.476, 9.882], [0.0, 0.089, 9.909], [-0.024, 5.44, 9.827], [-4.774, 2.756, 9.949], [1.578, 2.659, 9.92], [3.207, 5.458, 9.972], [1.532, 6.34, 10.52], [-6.289, 3.628, 10.403], [-1.572, 0.909, 10.397], [-3.103, 3.64, 10.487], [-0.002, 3.643, 10.439], [-1.57, 6.371, 10.438], [3.148, 3.607, 10.576], [-1.465, 6.489, 12.327], [-0.065, 3.728, 12.335], [3.25, 3.404, 12.498], [-2.836, 3.811, 12.592], [1.345, 2.204, 13.818], [1.188, 6.221, 12.626], [4.791, 5.015, 13.851], [-3.968, 5.323, 16.635], [-0.077, 4.003, 16.619], [-0.826, 8.032, 16.672], [3.062, 6.728, 16.63], [-0.852, 1.714, 17.934], [-4.776, 3.07, 17.987], [2.293, 4.437, 17.928], [-1.637, 5.794, 17.992], [1.51, 2.17, 19.244], [-2.406, 3.527, 19.274], [4.628, 4.916, 19.267], [0.724, 6.225, 19.284], [-0.837, 8.064, 22.029], [3.085, 6.705, 22.036], [-3.986, 5.342, 22.036], [-0.058, 3.991, 22.036], [-0.843, 1.712, 23.328], [-4.778, 3.076, 23.345], [2.299, 4.439, 23.344], [-1.631, 5.802, 23.347], [1.516, 2.161, 24.639], [-2.41, 3.525, 24.691], [4.669, 4.89, 24.644], [0.719, 6.262, 24.694]]}, "structure_relaxed_in_r2scan": {"lattice_angstrom": [[6.291, 5.448, 0.0], [-7.864, 2.724, 0.0], [6.138, 1.018, 41.003]], "species": ["Te", "Te", "Te", "Pt", "Te", "Pt", "Al", "Al", "Al", "Al", "Al", "Al", "N", "N", "N", "N", "N", "N", "N", "Al", "Ga", "Ga", "Ga", "Ga", "Ga", "Ga", "Ga", "N", "N", "N", "N", "N", "N", "N", "Al", "Al", "Al", "Al", "Al", "Al", "Al", "N", "N", "N", "N", "N", "N", "N", "Ga", "Ga", "Ga", "Ga", "Ga", "Ga", "Ga", "N", "N", "N", "N", "N", "N", "N", "Al", "Al", "Al", "Al", "Al", "Al", "Al", "N", "N", "N", "N", "N", "N", "N", "Ga", "Ga", "Ga", "Ga", "Ga", "Ga", "Ga", "N", "N", "N", "N", "N", "N", "N", "Al", "Al", "Al", "Al", "Al", "Al", "Al", "N", "N", "N", "N", "N", "N", "N", "Ga", "Ga", "Ga", "Ga", "Ga", "Ga", "Ga", "N", "N", "N", "N", "N", "N", "N", "Al", "Al", "Al", "Al", "Al", "Al", "Al", "N", "N", "N", "N", "N", "N", "N", "Ga", "Ga", "Ga", "Te", "Te", "Te", "Te", "Te", "Te", "Te", "Te", "Pt", "Pt", "Pt", "Pt", "Te", "Te", "Te", "Te", "Te", "Te", "Te", "Te", "Pt", "Pt", "Pt", "Pt", "Te", "Te", "Te", "Te"], "cartesian_positions_angstrom": [[-5.651, 2.65, -13.069], [-2.768, 5.314, -13.091], [2.996, 5.292, -13.085], [5.769, 5.198, -12.96], [-0.43, 2.393, -13.004], [2.266, 2.639, -12.936], [6.252, 5.449, -10.58], [1.62, 2.715, -10.579], [-4.793, 2.72, -10.518], [-3.137, 5.433, -10.514], [-1.512, 2.709, -10.518], [3.148, 5.436, -10.471], [-3.151, 3.588, -9.989], [-6.336, 3.642, -9.899], [-1.588, 0.914, -9.896], [3.171, 3.625, -9.885], [-1.579, 6.364, -9.88], [1.573, 6.362, -9.887], [0.036, 3.649, -9.896], [-0.006, 5.464, -10.2], [-6.31, 3.639, -7.956], [-3.148, 3.622, -7.985], [-1.574, 0.909, -7.946], [3.145, 3.625, -7.94], [-1.595, 6.377, -7.907], [0.013, 3.617, -7.912], [1.591, 6.372, -7.901], [-0.001, 5.454, -7.288], [-1.579, 2.729, -7.288], [-4.721, 2.741, -7.286], [-3.148, 5.43, -7.284], [3.15, 5.444, -7.268], [-0.008, 0.01, -7.262], [1.577, 2.721, -7.263], [-4.719, 2.731, -5.384], [-3.148, 5.441, -5.384], [-1.578, 2.726, -5.385], [-0.002, 5.45, -5.381], [-0.002, 0.005, -5.372], [1.574, 2.723, -5.374], [3.148, 5.447, -5.375], [-6.291, 3.632, -4.807], [3.148, 3.631, -4.809], [-3.147, 3.631, -4.81], [-1.575, 6.356, -4.815], [-1.575, 0.913, -4.808], [-0.002, 3.634, -4.815], [1.572, 6.359, -4.816], [-6.291, 3.632, -2.846], [3.145, 3.632, -2.846], [-3.145, 3.632, -2.846], [-1.573, 6.356, -2.846], [-1.573, 0.908, -2.846], [0.0, 3.632, -2.846], [1.573, 6.356, -2.846], [-4.718, 2.724, -2.178], [-3.145, 5.448, -2.178], [-1.573, 2.724, -2.178], [0.0, 5.448, -2.178], [0.0, 0.0, -2.178], [1.573, 2.724, -2.178], [3.145, 5.448, -2.178], [-4.718, 2.724, -0.286], [-3.145, 5.448, -0.286], [-1.573, 2.724, -0.286], [0.0, 5.448, -0.286], [0.0, 0.0, -0.286], [1.573, 2.724, -0.286], [3.145, 5.448, -0.286], [-6.291, 3.632, 0.286], [3.145, 3.632, 0.286], [-3.145, 3.632, 0.286], [-1.573, 6.356, 0.286], [-1.573, 0.908, 0.286], [0.0, 3.632, 0.286], [1.573, 6.356, 0.286], [-6.291, 3.632, 2.252], [3.145, 3.632, 2.252], [-3.145, 3.632, 2.252], [-1.573, 6.356, 2.252], [-1.573, 0.908, 2.252], [0.0, 3.632, 2.252], [1.573, 6.356, 2.252], [-4.718, 2.724, 2.919], [-3.145, 5.448, 2.919], [-1.573, 2.724, 2.919], [0.0, 5.448, 2.919], [0.0, 0.0, 2.919], [1.573, 2.724, 2.919], [3.145, 5.448, 2.919], [-4.722, 2.726, 4.819], [-3.147, 5.448, 4.812], [-1.574, 2.718, 4.823], [0.0, 5.446, 4.814], [-0.001, 0.005, 4.833], [1.576, 2.717, 4.82], [3.148, 5.449, 4.818], [-6.284, 3.632, 5.396], [3.148, 3.633, 5.381], [-3.148, 3.635, 5.376], [-1.575, 6.349, 5.369], [-1.582, 0.907, 5.394], [0.004, 3.63, 5.37], [1.573, 6.356, 5.379], [-3.143, 3.632, 7.338], [-1.583, 6.361, 7.328], [0.012, 3.625, 7.331], [3.132, 3.636, 7.347], [-1.589, 0.898, 7.39], [-6.279, 3.624, 7.394], [1.583, 6.353, 7.342], [-1.575, 8.156, 7.96], [-4.682, 2.704, 8.027], [-1.568, 2.746, 7.974], [3.114, 5.427, 8.041], [-0.005, 5.451, 7.974], [1.576, 2.736, 8.012], [-3.155, 5.448, 8.013], [-1.55, 2.644, 9.867], [-3.147, 5.478, 9.892], [-0.003, 0.082, 9.885], [-0.028, 5.433, 9.834], [-4.771, 2.75, 9.94], [1.577, 2.656, 9.932], [3.204, 5.45, 9.971], [1.533, 6.333, 10.514], [-6.293, 3.614, 10.366], [-1.571, 0.908, 10.351], [-3.103, 3.639, 10.47], [-0.004, 3.637, 10.433], [-1.57, 6.375, 10.43], [3.147, 3.604, 10.567], [-1.42, 6.612, 12.314], [-0.09, 3.693, 12.345], [3.252, 3.398, 12.504], [-2.842, 3.769, 12.571], [1.351, 2.189, 13.802], [1.191, 6.234, 12.613], [4.79, 5.036, 13.829], [-3.987, 5.292, 16.732], [-0.12, 4.053, 16.704], [-0.824, 8.028, 16.755], [3.041, 6.736, 16.717], [-0.863, 1.722, 18.013], [-4.795, 3.071, 18.097], [2.275, 4.444, 18.014], [-1.66, 5.8, 18.094], [1.486, 2.181, 19.318], [-2.417, 3.528, 19.383], [4.62, 4.908, 19.342], [0.715, 6.238, 19.389], [-0.811, 8.066, 21.993], [3.1, 6.714, 21.967], [-3.96, 5.358, 21.997], [-0.034, 4.0, 21.972], [-0.818, 1.722, 23.265], [-4.75, 3.076, 23.3], [2.324, 4.453, 23.291], [-1.604, 5.804, 23.302], [1.535, 2.169, 24.578], [-2.376, 3.524, 24.634], [4.694, 4.912, 24.589], [0.745, 6.265, 24.651]]}}, {"contact_face": "(0001)", "contact_strains_percent": [2.8, 2.8], "area_angstrom2": 60.0, "formula": "Al35Ga28N63Pt9Te20", "electron_barrier_eV": 3.14, "hole_barrier_eV": 1.04, "interface_energy_J_per_m2": 1.98, "rough_electron_barrier_at_the_opposite_face_eV": 1.11, "k_mesh": [4, 4, 1], "largest_force_eV_per_angstrom": 0.062, "relaxation_settled": true, "thickest_mixed_layer_angstrom": 0.0, "contact_atoms": 29, "contact_atoms_over_3.6_angstrom_from_the_semiconductors": 20, "structure_from_the_learned_potential": {"lattice_angstrom": [[6.291, 5.448, 0.0], [-7.864, 2.724, 0.0], [-0.886, 1.966, 36.926]], "species": ["Te", "Te", "Te", "Pt", "Te", "Al", "Al", "Al", "Al", "Al", "Al", "N", "N", "N", "N", "N", "N", "N", "Al", "Ga", "Ga", "Ga", "Ga", "Ga", "Ga", "Ga", "N", "N", "N", "N", "N", "N", "N", "Al", "Al", "Al", "Al", "Al", "Al", "Al", "N", "N", "N", "N", "N", "N", "N", "Ga", "Ga", "Ga", "Ga", "Ga", "Ga", "Ga", "N", "N", "N", "N", "N", "N", "N", "Al", "Al", "Al", "Al", "Al", "Al", "Al", "N", "N", "N", "N", "N", "N", "N", "Ga", "Ga", "Ga", "Ga", "Ga", "Ga", "Ga", "N", "N", "N", "N", "N", "N", "N", "Al", "Al", "Al", "Al", "Al", "Al", "Al", "N", "N", "N", "N", "N", "N", "N", "Ga", "Ga", "Ga", "Ga", "Ga", "Ga", "Ga", "N", "N", "N", "N", "N", "N", "N", "Al", "Al", "Al", "Al", "Al", "Al", "Al", "N", "N", "N", "N", "N", "N", "N", "Te", "Te", "Te", "Te", "Pt", "Pt", "Pt", "Pt", "Te", "Te", "Te", "Te", "Te", "Te", "Te", "Te", "Pt", "Pt", "Pt", "Pt", "Te", "Te", "Te", "Te"], "cartesian_positions_angstrom": [[-4.946, 2.63, -13.15], [-1.587, 7.765, -13.131], [-1.53, 3.389, -13.068], [0.032, 5.645, -13.034], [2.22, 4.142, -12.771], [0.002, 5.44, -10.583], [-1.569, 2.76, -10.515], [6.275, 5.442, -10.496], [3.099, 5.39, -10.479], [-4.738, 2.724, -10.469], [1.597, 2.798, -10.461], [-1.609, 0.906, -10.021], [-6.31, 3.674, -9.975], [1.565, 6.358, -9.926], [0.002, 3.643, -9.903], [-3.166, 3.6, -9.883], [-1.544, 6.359, -9.889], [3.17, 3.622, -9.779], [-3.123, 5.432, -9.986], [-1.58, 0.904, -7.972], [1.568, 6.351, -7.942], [-0.004, 3.636, -7.933], [-6.297, 3.653, -7.95], [-1.513, 6.374, -7.881], [-3.152, 3.572, -7.866], [3.121, 3.65, -7.815], [-3.122, 5.435, -7.33], [-0.004, 0.019, -7.306], [-4.751, 2.715, -7.286], [-1.561, 2.702, -7.29], [3.148, 5.477, -7.276], [1.554, 2.719, -7.266], [0.022, 5.437, -7.267], [-4.73, 2.72, -5.37], [-3.135, 5.443, -5.382], [-1.566, 2.716, -5.373], [0.01, 5.444, -5.363], [-0.002, 0.007, -5.38], [1.565, 2.718, -5.36], [3.15, 5.462, -5.364], [-6.295, 3.629, -4.818], [3.15, 3.631, -4.839], [-3.146, 3.627, -4.837], [-1.571, 6.358, -4.835], [-1.569, 0.908, -4.817], [-0.003, 3.63, -4.815], [1.574, 6.356, -4.814], [-6.291, 3.632, -2.846], [3.145, 3.632, -2.846], [-3.145, 3.632, -2.846], [-1.573, 6.356, -2.846], [-1.573, 0.908, -2.846], [0.0, 3.632, -2.846], [1.573, 6.356, -2.846], [-4.718, 2.724, -2.178], [-3.145, 5.448, -2.178], [-1.573, 2.724, -2.178], [0.0, 5.448, -2.178], [0.0, 0.0, -2.178], [1.573, 2.724, -2.178], [3.145, 5.448, -2.178], [-4.718, 2.724, -0.286], [-3.145, 5.448, -0.286], [-1.573, 2.724, -0.286], [0.0, 5.448, -0.286], [0.0, 0.0, -0.286], [1.573, 2.724, -0.286], [3.145, 5.448, -0.286], [-6.291, 3.632, 0.286], [3.145, 3.632, 0.286], [-3.145, 3.632, 0.286], [-1.573, 6.356, 0.286], [-1.573, 0.908, 0.286], [0.0, 3.632, 0.286], [1.573, 6.356, 0.286], [-6.291, 3.632, 2.252], [3.145, 3.632, 2.252], [-3.145, 3.632, 2.252], [-1.573, 6.356, 2.252], [-1.573, 0.908, 2.252], [0.0, 3.632, 2.252], [1.573, 6.356, 2.252], [-4.718, 2.724, 2.919], [-3.145, 5.448, 2.919], [-1.573, 2.724, 2.919], [0.0, 5.448, 2.919], [0.0, 0.0, 2.919], [1.573, 2.724, 2.919], [3.145, 5.448, 2.919], [-4.717, 2.724, 4.807], [-3.146, 5.449, 4.821], [-1.571, 2.721, 4.82], [-0.002, 5.45, 4.82], [0.002, -0.002, 4.821], [1.576, 2.726, 4.82], [3.148, 5.45, 4.822], [-6.281, 3.628, 5.386], [3.146, 3.634, 5.385], [-3.153, 3.626, 5.385], [-1.575, 6.355, 5.384], [-1.57, 0.906, 5.385], [0.001, 3.632, 5.38], [1.572, 6.365, 5.385], [-3.151, 3.623, 7.35], [1.568, 6.368, 7.35], [-6.278, 3.632, 7.35], [0.001, 3.633, 7.351], [-1.574, 6.36, 7.36], [-1.574, 0.906, 7.362], [3.15, 3.632, 7.362], [-1.581, 2.727, 7.981], [0.006, 5.457, 7.982], [1.576, 2.716, 7.982], [3.123, 5.459, 7.99], [-7.843, 2.738, 7.991], [-3.143, 5.424, 7.991], [-4.717, 2.725, 8.1], [-0.082, 5.407, 9.882], [-1.492, 2.674, 9.881], [1.579, 2.818, 9.883], [3.17, 5.419, 9.903], [6.254, 5.446, 9.904], [-3.131, 5.482, 9.904], [-4.715, 2.723, 10.007], [3.176, 3.63, 10.368], [-1.59, 0.885, 10.368], [-1.586, 6.385, 10.371], [0.001, 3.633, 10.391], [1.53, 6.32, 10.532], [-6.297, 3.687, 10.532], [-3.092, 3.611, 10.534], [0.936, 5.918, 12.587], [-2.455, 3.28, 12.587], [1.532, 1.664, 12.591], [4.726, 4.524, 12.608], [-4.714, 2.71, 13.935], [-0.751, 1.28, 13.938], [-1.644, 5.443, 13.942], [2.408, 4.132, 13.943], [-0.0, 3.618, 15.201], [3.225, 6.402, 15.248], [-0.766, 7.609, 15.254], [-4.02, 5.013, 15.26], [4.742, 4.537, 17.997], [0.78, 5.904, 17.979], [1.597, 1.797, 18.002], [-2.347, 3.146, 18.006], [2.367, 4.074, 19.275], [-1.56, 5.432, 19.295], [-0.772, 1.352, 19.319], [-4.707, 2.705, 19.307], [3.16, 6.33, 20.612], [-0.782, 7.691, 20.671], [0.016, 3.639, 20.622], [-3.913, 4.985, 20.577]]}, "structure_relaxed_in_r2scan": {"lattice_angstrom": [[6.291, 5.448, 0.0], [-7.864, 2.724, 0.0], [-1.012, 2.012, 36.802]], "species": ["Te", "Te", "Te", "Pt", "Te", "Al", "Al", "Al", "Al", "Al", "Al", "N", "N", "N", "N", "N", "N", "N", "Al", "Ga", "Ga", "Ga", "Ga", "Ga", "Ga", "Ga", "N", "N", "N", "N", "N", "N", "N", "Al", "Al", "Al", "Al", "Al", "Al", "Al", "N", "N", "N", "N", "N", "N", "N", "Ga", "Ga", "Ga", "Ga", "Ga", "Ga", "Ga", "N", "N", "N", "N", "N", "N", "N", "Al", "Al", "Al", "Al", "Al", "Al", "Al", "N", "N", "N", "N", "N", "N", "N", "Ga", "Ga", "Ga", "Ga", "Ga", "Ga", "Ga", "N", "N", "N", "N", "N", "N", "N", "Al", "Al", "Al", "Al", "Al", "Al", "Al", "N", "N", "N", "N", "N", "N", "N", "Ga", "Ga", "Ga", "Ga", "Ga", "Ga", "Ga", "N", "N", "N", "N", "N", "N", "N", "Al", "Al", "Al", "Al", "Al", "Al", "Al", "N", "N", "N", "N", "N", "N", "N", "Te", "Te", "Te", "Te", "Pt", "Pt", "Pt", "Pt", "Te", "Te", "Te", "Te", "Te", "Te", "Te", "Te", "Pt", "Pt", "Pt", "Pt", "Te", "Te", "Te", "Te"], "cartesian_positions_angstrom": [[-4.834, 2.711, -13.107], [-1.711, 7.922, -13.123], [-1.992, 4.208, -12.778], [0.031, 5.909, -12.985], [2.1, 4.246, -12.788], [0.008, 5.474, -10.556], [-1.594, 2.795, -10.463], [6.269, 5.447, -10.504], [3.097, 5.392, -10.5], [-4.733, 2.721, -10.444], [1.606, 2.796, -10.483], [-1.617, 0.931, -10.016], [-6.316, 3.672, -9.958], [1.571, 6.355, -9.89], [0.008, 3.648, -9.909], [-3.182, 3.604, -9.814], [-1.553, 6.368, -9.882], [3.229, 3.593, -9.87], [-3.069, 5.386, -10.421], [-1.589, 0.916, -7.977], [1.567, 6.352, -7.929], [0.002, 3.641, -7.936], [-6.302, 3.649, -7.954], [-1.562, 6.357, -7.922], [-3.16, 3.622, -7.874], [3.174, 3.619, -7.908], [-3.126, 5.444, -7.25], [-0.014, 0.016, -7.307], [-4.749, 2.72, -7.269], [-1.566, 2.714, -7.284], [3.151, 5.45, -7.291], [1.578, 2.731, -7.284], [0.002, 5.446, -7.268], [-4.73, 2.723, -5.37], [-3.14, 5.449, -5.36], [-1.57, 2.718, -5.378], [0.001, 5.448, -5.371], [-0.005, 0.007, -5.39], [1.572, 2.725, -5.379], [3.148, 5.451, -5.381], [-6.298, 3.635, -4.817], [3.145, 3.634, -4.818], [-3.147, 3.627, -4.818], [-1.569, 6.364, -4.817], [-1.573, 0.907, -4.818], [-0.001, 3.631, -4.817], [1.575, 6.354, -4.816], [-6.291, 3.632, -2.846], [3.145, 3.632, -2.846], [-3.145, 3.632, -2.846], [-1.573, 6.356, -2.846], [-1.573, 0.908, -2.846], [0.0, 3.632, -2.846], [1.573, 6.356, -2.846], [-4.718, 2.724, -2.178], [-3.145, 5.448, -2.178], [-1.573, 2.724, -2.178], [0.0, 5.448, -2.178], [0.0, 0.0, -2.178], [1.573, 2.724, -2.178], [3.145, 5.448, -2.178], [-4.718, 2.724, -0.286], [-3.145, 5.448, -0.286], [-1.573, 2.724, -0.286], [0.0, 5.448, -0.286], [0.0, 0.0, -0.286], [1.573, 2.724, -0.286], [3.145, 5.448, -0.286], [-6.291, 3.632, 0.286], [3.145, 3.632, 0.286], [-3.145, 3.632, 0.286], [-1.573, 6.356, 0.286], [-1.573, 0.908, 0.286], [0.0, 3.632, 0.286], [1.573, 6.356, 0.286], [-6.291, 3.632, 2.252], [3.145, 3.632, 2.252], [-3.145, 3.632, 2.252], [-1.573, 6.356, 2.252], [-1.573, 0.908, 2.252], [0.0, 3.632, 2.252], [1.573, 6.356, 2.252], [-4.718, 2.724, 2.919], [-3.145, 5.448, 2.919], [-1.573, 2.724, 2.919], [0.0, 5.448, 2.919], [0.0, 0.0, 2.919], [1.573, 2.724, 2.919], [3.145, 5.448, 2.919], [-4.718, 2.724, 4.809], [-3.146, 5.448, 4.823], [-1.572, 2.721, 4.822], [-0.002, 5.45, 4.822], [0.001, -0.001, 4.823], [1.576, 2.725, 4.822], [3.147, 5.449, 4.823], [-6.281, 3.628, 5.383], [3.147, 3.634, 5.382], [-3.153, 3.626, 5.382], [-1.574, 6.356, 5.381], [-1.571, 0.906, 5.381], [0.0, 3.632, 5.374], [1.572, 6.366, 5.383], [-3.152, 3.623, 7.349], [1.57, 6.367, 7.35], [-6.279, 3.629, 7.35], [0.0, 3.632, 7.346], [-1.574, 6.359, 7.359], [-1.574, 0.905, 7.36], [3.15, 3.631, 7.361], [-1.581, 2.727, 7.975], [0.007, 5.455, 7.978], [1.574, 2.714, 7.975], [3.126, 5.457, 7.988], [-7.844, 2.735, 7.989], [-3.142, 5.425, 7.99], [-4.717, 2.724, 8.092], [-0.083, 5.404, 9.875], [-1.491, 2.671, 9.871], [1.578, 2.818, 9.872], [3.178, 5.414, 9.903], [6.249, 5.438, 9.902], [-3.134, 5.487, 9.903], [-4.716, 2.722, 9.996], [3.171, 3.624, 10.366], [-1.589, 0.889, 10.367], [-1.582, 6.38, 10.373], [0.001, 3.631, 10.387], [1.545, 6.323, 10.532], [-6.303, 3.676, 10.532], [-3.098, 3.616, 10.54], [0.964, 5.93, 12.554], [-2.471, 3.305, 12.567], [1.526, 1.646, 12.559], [4.736, 4.529, 12.668], [-4.726, 2.712, 13.913], [-0.721, 1.271, 13.967], [-1.69, 5.424, 13.99], [2.403, 4.187, 13.976], [-0.011, 3.626, 15.166], [3.244, 6.466, 15.276], [-0.752, 7.555, 15.287], [-4.11, 5.02, 15.28], [4.718, 4.527, 17.887], [0.755, 5.882, 17.859], [1.61, 1.792, 17.846], [-2.356, 3.111, 17.863], [2.359, 4.05, 19.159], [-1.582, 5.424, 19.162], [-0.794, 1.331, 19.181], [-4.72, 2.692, 19.18], [3.126, 6.299, 20.486], [-0.806, 7.712, 20.519], [-0.012, 3.62, 20.473], [-3.932, 4.951, 20.468]]}}], "notes_on_the_results": {"notes": ["the search could add or remove atoms at the chemical potentials given, as if from a reservoir, and the interface energy includes what that gained; had the two crystals been their only source, with pure elements left over or the alloy's proportions shifted, the same cells would give 2.06 J/m², or less if those elements reacted in turn"]}, "run_times": ["structure search with the learned potential PET-MAD, 4 runs (155 to 184 atoms): 616 to 775 s each on 16 vCPUs (AMD EPYC, Intel Xeon).", "r²SCAN relaxation in our DFT code, 2 runs (155 to 163 atoms): 263 to 272 s each on 16 vCPUs (AMD EPYC).", "r²SCAN single point in our DFT code (163 atoms): 549 s on 16 vCPUs (AMD EPYC).", "r²SCAN single point in our DFT code (155 atoms): 152 s on 16 vCPUs (AMD EPYC)."]}